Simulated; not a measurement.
{"material": "Sb(0001) on HfO₂(101) (tetragonal zirconia structure)", "family": "metal films on oxides and halides", "design": {"metal": "Sb(0001)", "substrate": "t-HfO2(101)"}, "interface": "Sb(0001) on HfO₂(101) (tetragonal zirconia structure)", "metal_structure": "α-arsenic", "model": "A clean film on a clean face, at 0 K. It is strained to a common cell with at least six of its atoms to a layer, and never to a smaller one or a multiple of that, even where the two lattices match, so it usually meets the face at many different sites. The work of adhesion is the work to part them, or twice the metal's surface energy if that is less. The contact angle follows from it by the Young–Dupré equation.", "method": "r²SCAN+rVV10 with PAW at 450 eV, in the DFT code. The learned potential PET-MAD searched for the face's reconstruction and the film's placing, and DFT relaxed the lowest that it found, with the ceramic's lower half held and the film's outer layers rigid. There is no dipole correction. Each material's crystal and surface energy, and an insulator's band edges, were calculated once beforehand, and aren't among this design's timed runs.", "check_against_measurements": {"summary": "The work of adhesion was compared with published wetting, mostly read at second hand (Harding 1970, Ogino 1973, Li 1992, Gladkikh 2015, and others). Nearly all is of liquid drops, whose works were divided by 0.78, the median ratio of the liquids' measured tensions to the calculated surface energies. On 46 pairs, changes were 0.73 J/m² off, against 0.84 for predicting none, but changes of substrate alone were no better than predicting none, and Fe, Co and Ni on silica came out about 1 J/m² too low. So the least change is supported only for a change of metal. A single contact angle, fitted to all pairs, does better, at 0.60. Pairs that reacted in the laboratory were left out, though some are allowed here, such as Ti on MgO. The angle was not scored, and the height and the barrier are unchecked. Three pairs that were found later, on Y₂O₃ and BaTiO₃, were missed by 0.4 to 0.6 J/m², and leave those figures nearly as they are. Only 16 of the listed crystals were compared, so the rest are unchecked, as are films of Sb, Bi and compounds.", "properties": {"work of adhesion": {"bar": "missed, with an error in a change of 0.73 J/m² where at most 0.45 was allowed, and 73% of signs right where 80% were needed", "least_change_taken_as_resolved": "0.8 J/m²"}}, "failed": {"a work of adhesion's change between two substrates": "an error in a change of 0.68 J/m², against a bar of 0.45 and 0.60 for predicting no change"}}, "warnings": ["To fit the cell, the film is strained by over 7% in one direction, far more than a thick film would hold. The work to part is that strained film's, while the metal's surface energy, which sets the contact angle and caps the work of adhesion, is the unstrained one."], "work_of_adhesion_J_per_m2": 0.34, "work_to_part_J_per_m2": 0.34, "work_to_part_before_sides_relax_J_per_m2": 0.39, "work_to_part_by_PET_MAD_J_per_m2": 0.14, "given_back_as_sides_relax_J_per_m2": {"film": 0.02, "ceramic": 0.03}, "contact_angle_degrees": 82, "metal_surface_energy_J_per_m2": 0.3, "ceramic_surface_energy_mean_of_both_faces_J_per_m2": 1.57, "first_layer_above_highest_ceramic_atom_angstrom": 2.57, "first_layer_to_nearest_ceramic_atom": {"Sb–O": {"least_angstrom": 3.06, "mean_angstrom": 3.18, "film_atoms": 7, "film_atoms_near_the_least": 7, "near_means_within_angstrom": 0.35}, "Sb–Hf": {"least_angstrom": 3.5, "mean_angstrom": 3.76, "film_atoms": 7, "film_atoms_near_the_least": 4, "near_means_within_angstrom": 0.35}}, "in_the_top_angstrom_of_a_cell_of_the_bare_face": "2 O and 2 Hf", "area_angstrom2": 112.1, "film_principal_strains": [0.0701, -0.0769], "angle_as_laid_between_film_shortest_in_plane_bond_and_face_shortest_repeat_degrees": 26.7, "k_mesh": [4, 2, 1], "electron_barrier_with_HSE06_edges_eV": 2.62, "ceramic_HSE06_gap_on_its_mesh_eV": 6.36, "barrier_range_over_the_middle_atoms_eV": 0.52, "barrier_definition": "The bulk's HSE06 conduction edge, lined up on the electrostatic potential at the slab's middle atoms, less the slab's r²SCAN+rVV10 Fermi level. The range is the span of those atoms' line-ups. That span is between single sites of a thin, relaxed slab, and isn't the mean's error. In 173 test designs the innermost atoms alone moved the mean by at most about 0.25 eV.", "bulk_HSE06_and_r2SCAN_edges_seconds_on_16_CPUs": 11, "crystals": ["Sb is indexed in R-3m, with a = 4.328 Å, c = 11.344 Å, as DFT relaxed it. It started from the Crystallography Open Database's entry 9009655, which PET-MAD relaxed first."], "structure_relaxed_by_PET_MAD": {"cell_angstrom": [[-6.285, 3.569, 0.0], [-6.285, -14.274, 0.0], [0.0, 0.0, 30.804]], "elements": ["O", "O", "O", "O", "O", "O", "O", "O", "O", "O", "Hf", "Hf", "Hf", "Hf", "Hf", "Hf", "Hf", "Hf", "Hf", "Hf", "O", "O", "O", "O", "O", "O", "O", "O", "O", "O", "O", "O", "O", "O", "O", "O", "O", "O", "O", "O", "Hf", "Hf", "Hf", "Hf", "Hf", "Hf", "Hf", "Hf", "Hf", "Hf", "O", "O", "O", "O", "O", "O", "O", "O", "O", "O", "O", "O", "O", "O", "O", "O", "O", "O", "O", "O", "Hf", "Hf", "Hf", "Hf", "Hf", "Hf", "Hf", "Hf", "Hf", "Hf", "O", "O", "O", "O", "O", "O", "O", "O", "O", "O", "Sb", "Sb", "Sb", "Sb", "Sb", "Sb", "Sb", "Sb", "Sb", "Sb", "Sb", "Sb", "Sb", "Sb", "Sb", "Sb", "Sb", "Sb", "Sb", "Sb", "Sb", "Sb", "Sb", "Sb", "Sb", "Sb", "Sb", "Sb", "Sb", "Sb", "Sb", "Sb", "Sb", "Sb", "Sb", "Sb", "Sb", "Sb", "Sb", "Sb", "Sb", "Sb"], "positions_angstrom": [[-7.322, -9.108, 5.5], [-7.322, -5.54, 5.5], [-7.322, -1.971, 5.5], [-7.322, -12.677, 5.5], [-1.037, -1.971, 5.5], [-10.786, -10.75, 5.749], [-10.786, -7.182, 5.749], [-4.501, -7.182, 5.749], [-4.501, -0.045, 5.749], [-4.501, -3.613, 5.749], [-8.534, -10.643, 6.448], [-8.534, -7.074, 6.448], [-8.534, -3.506, 6.448], [-2.248, 0.063, 6.448], [-2.248, -3.506, 6.448], [-11.754, -8.986, 6.359], [-5.469, -8.986, 6.359], [-5.469, -5.418, 6.359], [-5.469, 1.719, 6.359], [-5.469, -1.849, 6.359], [-9.366, -8.916, 7.045], [-9.366, -5.347, 7.045], [-3.081, -5.347, 7.045], [-9.366, -12.484, 7.045], [-3.081, -1.778, 7.045], [-6.664, -10.83, 7.266], [-6.664, -7.262, 7.266], [-6.664, -3.693, 7.266], [-0.379, -0.125, 7.266], [-6.664, -0.125, 7.266], [-11.522, -9.038, 8.417], [-5.237, -9.038, 8.417], [-5.237, -5.47, 8.417], [-5.237, 1.667, 8.417], [-5.237, -1.901, 8.417], [-8.788, -10.706, 8.719], [-8.788, -7.137, 8.719], [-8.788, -3.569, 8.719], [-2.503, -0.0, 8.719], [-2.503, -3.569, 8.719], [-6.492, -10.706, 9.303], [-6.492, -7.137, 9.303], [-6.492, -3.569, 9.303], [-0.207, -0.0, 9.303], [-6.492, -0.0, 9.303], [-9.635, -8.922, 9.303], [-9.635, -5.353, 9.303], [-3.35, -5.353, 9.303], [-3.35, 1.784, 9.303], [-3.35, -1.784, 9.303], [-7.363, -8.925, 9.923], [-7.354, -5.353, 9.947], [-7.369, -1.786, 9.93], [-7.368, -12.492, 9.94], [-1.068, -1.788, 9.937], [-10.906, -10.828, 10.188], [-10.906, -7.268, 10.197], [-4.631, -7.281, 10.208], [-4.627, -0.144, 10.213], [-4.616, -3.689, 10.188], [-9.473, -9.078, 11.351], [-9.467, -5.502, 11.36], [-3.209, -5.503, 11.337], [-3.21, 1.657, 11.344], [-3.165, -1.948, 11.367], [-6.756, -10.694, 11.625], [-6.776, -7.151, 11.632], [-6.733, -3.55, 11.611], [-0.453, 0.004, 11.599], [-6.781, -0.005, 11.648], [-10.69, -10.753, 12.244], [-10.698, -7.184, 12.25], [-4.411, -7.193, 12.257], [-4.408, -0.049, 12.26], [-4.412, -3.614, 12.248], [-7.634, -8.879, 12.215], [-7.588, -5.284, 12.165], [-7.658, -1.748, 12.2], [-7.626, -12.44, 12.164], [-1.3, -1.712, 12.186], [-11.637, -8.96, 12.868], [-5.304, -8.962, 12.924], [-5.376, -5.394, 12.87], [-5.346, 1.748, 12.899], [-5.292, -1.818, 12.913], [-8.842, -10.914, 13.148], [-8.872, -7.379, 13.174], [-8.809, -3.723, 13.118], [-2.524, -0.143, 13.116], [-2.609, -3.864, 13.192], [-8.081, 1.332, 15.937], [-9.906, 4.845, 15.998], [-10.796, -2.35, 16.006], [-12.719, 1.297, 15.986], [-13.556, -5.835, 15.97], [-15.262, -2.221, 15.963], [-11.726, -9.452, 16.019], [-12.273, 3.702, 17.497], [-7.773, 3.692, 17.538], [-8.667, -3.437, 17.588], [-10.483, 0.142, 17.397], [-11.362, -6.984, 17.444], [-13.167, -3.44, 17.505], [-15.854, -7.015, 17.525], [-9.859, 2.664, 20.013], [-5.37, 2.664, 20.013], [-12.553, -0.905, 20.013], [-8.063, -0.905, 20.013], [-15.246, -4.474, 20.013], [-10.757, -4.474, 20.013], [-13.451, -8.042, 20.013], [-7.764, 1.474, 21.523], [-9.56, 5.043, 21.523], [-10.458, -2.095, 21.523], [-12.253, 1.474, 21.523], [-13.151, -5.663, 21.523], [-14.947, -2.095, 21.523], [-11.356, -9.232, 21.523], [-11.954, 3.853, 23.794], [-7.465, 3.853, 23.794], [-8.362, -3.284, 23.794], [-10.158, 0.284, 23.794], [-11.056, -6.853, 23.794], [-12.852, -3.284, 23.794], [-15.546, -6.853, 23.794], [-9.859, 2.664, 25.304], [-5.37, 2.664, 25.304], [-12.553, -0.905, 25.304], [-8.063, -0.905, 25.304], [-15.246, -4.474, 25.304], [-10.757, -4.474, 25.304], [-13.451, -8.042, 25.304]]}, "structure_relaxed_by_DFT": {"cell_angstrom": [[-6.285, 3.569, 0.0], [-6.285, -14.274, 0.0], [0.0, 0.0, 30.804]], "elements": ["O", "O", "O", "O", "O", "O", "O", "O", "O", "O", "Hf", "Hf", "Hf", "Hf", "Hf", "Hf", "Hf", "Hf", "Hf", "Hf", "O", "O", "O", "O", "O", "O", "O", "O", "O", "O", "O", "O", "O", "O", "O", "O", "O", "O", "O", "O", "Hf", "Hf", "Hf", "Hf", "Hf", "Hf", "Hf", "Hf", "Hf", "Hf", "O", "O", "O", "O", "O", "O", "O", "O", "O", "O", "O", "O", "O", "O", "O", "O", "O", "O", "O", "O", "Hf", "Hf", "Hf", "Hf", "Hf", "Hf", "Hf", "Hf", "Hf", "Hf", "O", "O", "O", "O", "O", "O", "O", "O", "O", "O", "Sb", "Sb", "Sb", "Sb", "Sb", "Sb", "Sb", "Sb", "Sb", "Sb", "Sb", "Sb", "Sb", "Sb", "Sb", "Sb", "Sb", "Sb", "Sb", "Sb", "Sb", "Sb", "Sb", "Sb", "Sb", "Sb", "Sb", "Sb", "Sb", "Sb", "Sb", "Sb", "Sb", "Sb", "Sb", "Sb", "Sb", "Sb", "Sb", "Sb", "Sb", "Sb"], "positions_angstrom": [[-7.322, -9.108, 5.5], [-7.322, -5.54, 5.5], [-7.322, -1.971, 5.5], [-7.322, -12.677, 5.5], [-1.037, -1.971, 5.5], [-10.786, -10.75, 5.749], [-10.786, -7.182, 5.749], [-4.501, -7.182, 5.749], [-4.501, -0.045, 5.749], [-4.501, -3.613, 5.749], [-8.534, -10.643, 6.448], [-8.534, -7.074, 6.448], [-8.534, -3.506, 6.448], [-2.248, 0.063, 6.448], [-2.248, -3.506, 6.448], [-11.754, -8.986, 6.359], [-5.469, -8.986, 6.359], [-5.469, -5.418, 6.359], [-5.469, 1.719, 6.359], [-5.469, -1.849, 6.359], [-9.366, -8.916, 7.045], [-9.366, -5.347, 7.045], [-3.081, -5.347, 7.045], [-9.366, -12.484, 7.045], [-3.081, -1.778, 7.045], [-6.664, -10.83, 7.266], [-6.664, -7.262, 7.266], [-6.664, -3.693, 7.266], [-0.379, -0.125, 7.266], [-6.664, -0.125, 7.266], [-11.522, -9.038, 8.417], [-5.237, -9.038, 8.417], [-5.237, -5.47, 8.417], [-5.237, 1.667, 8.417], [-5.237, -1.901, 8.417], [-8.788, -10.706, 8.719], [-8.788, -7.137, 8.719], [-8.788, -3.569, 8.719], [-2.503, 0.0, 8.719], [-2.503, -3.569, 8.719], [-6.492, -10.706, 9.303], [-6.492, -7.137, 9.303], [-6.492, -3.569, 9.303], [-0.207, 0.0, 9.303], [-6.492, 0.0, 9.303], [-9.635, -8.922, 9.303], [-9.635, -5.353, 9.303], [-3.35, -5.353, 9.303], [-3.35, 1.784, 9.303], [-3.35, -1.784, 9.303], [-7.37, -8.926, 9.859], [-7.354, -5.348, 9.934], [-7.382, -1.788, 9.891], [-7.376, -12.492, 9.923], [-1.069, -1.791, 9.902], [-10.9, -10.819, 10.168], [-10.9, -7.261, 10.183], [-4.631, -7.277, 10.211], [-4.621, -0.141, 10.21], [-4.609, -3.675, 10.165], [-9.464, -9.083, 11.336], [-9.457, -5.508, 11.36], [-3.217, -5.479, 11.325], [-3.214, 1.683, 11.333], [-3.144, -1.958, 11.362], [-6.77, -10.678, 11.597], [-6.831, -7.164, 11.616], [-6.716, -3.527, 11.578], [-0.456, -0.001, 11.554], [-6.811, -0.012, 11.632], [-10.68, -10.756, 12.218], [-10.711, -7.178, 12.236], [-4.403, -7.2, 12.256], [-4.398, -0.044, 12.252], [-4.407, -3.604, 12.225], [-7.662, -8.885, 12.275], [-7.555, -5.26, 12.136], [-7.685, -1.75, 12.218], [-7.615, -12.44, 12.141], [-1.277, -1.702, 12.198], [-11.666, -8.955, 12.791], [-5.303, -8.951, 12.894], [-5.408, -5.391, 12.802], [-5.363, 1.75, 12.848], [-5.264, -1.804, 12.88], [-8.844, -10.909, 13.123], [-8.928, -7.442, 13.196], [-8.789, -3.69, 13.061], [-2.504, -0.11, 13.069], [-2.639, -3.903, 13.198], [-8.072, 1.334, 15.669], [-9.915, 4.827, 15.812], [-10.795, -2.428, 15.799], [-12.804, 1.235, 15.738], [-13.59, -5.875, 15.707], [-15.262, -2.223, 15.77], [-11.756, -9.521, 15.843], [-12.325, 3.641, 17.237], [-7.819, 3.635, 17.349], [-8.699, -3.476, 17.428], [-10.548, 0.094, 17.102], [-11.415, -7.027, 17.189], [-13.204, -3.508, 17.272], [-15.882, -7.056, 17.34], [-9.839, 2.666, 19.702], [-5.35, 2.666, 19.702], [-12.533, -0.903, 19.702], [-8.043, -0.903, 19.702], [-15.226, -4.472, 19.702], [-10.737, -4.472, 19.702], [-13.431, -8.04, 19.702], [-7.744, 1.476, 21.213], [-9.54, 5.045, 21.213], [-10.438, -2.092, 21.213], [-12.233, 1.476, 21.213], [-13.131, -5.661, 21.213], [-14.927, -2.092, 21.213], [-11.336, -9.23, 21.213], [-11.934, 3.855, 23.484], [-7.445, 3.855, 23.484], [-8.342, -3.282, 23.484], [-10.138, 0.287, 23.484], [-11.036, -6.851, 23.484], [-12.832, -3.282, 23.484], [-15.526, -6.851, 23.484], [-9.839, 2.666, 24.994], [-5.35, 2.666, 24.994], [-12.533, -0.903, 24.994], [-8.043, -0.903, 24.994], [-15.226, -4.472, 24.994], [-10.737, -4.472, 24.994], [-13.431, -8.04, 24.994]]}, "run_times": ["search of a film's placings with PET-MAD (132 atoms): 144 s on 16 vCPUs (AMD EPYC).", "r²SCAN+rVV10 relaxation of a slab, 5 runs (42 to 132 atoms): 59 to 998 s each on 16 vCPUs (AMD EPYC, Intel Xeon).", "r²SCAN+rVV10 levels of a slab (132 atoms): 139 s on 16 vCPUs (AMD EPYC)."]}